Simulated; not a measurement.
{"formula": "Fe2Si", "space_group": "P-3m1", "property": "surface energy and work function", "of": {"face": "(0 0 0 1)", "terminations": ["Si, with Fe at 0.68 Å beneath it as cut", "Fe, with Si at 0.86 Å beneath it as cut"]}, "method": {"name": "r²SCAN on a slab", "program": "dft", "known_error": "In our r²SCAN tests on four faces of Fe and Ni, work functions were 0.25 to 1.0 eV too low, and Fe's mean surface energy matched measurement; other magnets' are untested."}, "notes": ["The slab was started in the crystal's magnetic order, and no other was tried at the face.", "The surface stress is rough: in our test on one face of a metal, it went from 0.8 to 1.9 N/m with the mesh and the thickness.", "The moments are sizes, for each element's outermost atoms, however deep those lie. Each is within a sphere whose radius is about 0.4 of its atom's shortest bond, so a change in that bond at the face changes the value by that alone.", "The slab's two sides differ, so its energy and stress are their means, and any pair of numbers is in the order of the terminations.", "The slab is bare and stoichiometric. A learned potential (PET-OMat) chose its cut and starting positions, from which r²SCAN relaxed it, with its middle held. A reconstruction may have been missed, and no other thickness was tried.", "The remaining notes are on the crystal's structure and ground state.", "r²SCAN puts the magnetic metals Cr, Fe and Co too low in energy beside many of their compounds, so one that has been made can seem unstable, most of all where that element is among its competing phases.", "r²SCAN can give a metal moments that are too large, or that the real one lacks, and can choose the wrong order."], "structure": {"cell": {"a": 3.898, "c": 4.813}, "sites": [["Fe", "1a", 0, 0, 0], ["Fe", "1b", 0, 0, 0.5], ["Fe", "2d", "1/3", "2/3", 0.1789], ["Si", "2d", "1/3", "2/3", 0.6797]], "relaxed_in": "r²SCAN", "starting_structure": "a calculated one from the Materials Project", "slab": {"atoms": 24, "thickness_A": 19.3, "surface_cell": {"a": 3.9, "b": 3.9, "gamma": 120.0}}}, "values": {"mean_surface_energy_J_per_m2": 1.96, "work_function_eV": [4.64, 3.91], "mean_tensile_surface_stress_averaged_over_directions_N_per_m": -1.3, "outer_atoms_move_out_from_slab_middle_A": [{"Si": -0.13}, {"Fe": -0.08}], "moment_within_spheres_of_topmost_atoms_μB": [{"Fe": 2.04}, {"Fe": 2.61}], "their_moment_within_spheres_in_the_crystal_μB": [{"Fe": 1.14}, {"Fe": 0.0}]}, "ground_state": {"method": "r²SCAN", "program": "dft", "energy_above_hull_meV_per_atom": 28, "magnetic_order": "antiferromagnetic"}, "notes_on_the_results": {"notes": ["The cut breaks 38.0 Fe–Si (2.41 Å) and 30.4 Fe–Fe (2.41 to 2.73 Å) bonds per nm², for the two new faces together.", "Another cut of this face gives 1.76 J/m²."]}, "run_times": {"this_property": ["The learned potential PET-OMat, first guess at the structure, which DFT may not use (12 atoms): 9 s on 4 vCPUs (AMD EPYC).", "The learned potential PET-OMat, screening and relaxations of candidate slabs, 4 runs: from 27 s (at most 96 atoms, 1 face) to 2.2 min (at most 96 atoms, 12 faces) on 16 vCPUs, summing to 4.2 min.", "r²SCAN relaxation in a fixed cell, 4 runs (spin-polarised, cell with vacuum): from 2.3 min (24 atoms, 100 k-points, 5 steps) to 33 min (48 atoms, 60 k-points, 5 steps) on 16 vCPUs (AMD EPYC), summing to 71 min.", "r²SCAN single point (72 atoms, 48 k-points, spin-polarised, cell with vacuum): 6.4 min on 32 vCPUs (AMD EPYC).", "r²SCAN single point, 7 runs (spin-polarised): from 15 s (12 atoms, 1,372 k-points) to 33 min (48 atoms, 112 k-points, cell with vacuum) on 16 vCPUs (AMD EPYC), summing to 46 min.", "Together these used 36 vCPU-hours.", "These runs were for 4 cuts of its faces together."]}}